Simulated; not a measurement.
{"formula": "C16H14NPS2", "space_group": "Pc", "property": "Bader charges", "method": {"name": "r²SCAN+rVV10, with Bader's analysis of the density", "program": "our DFT code", "known_error": "In our tests on over 100 crystals, our DFT code's and VASP's mean charges of an element differed by 0.01 e in the median, and by about 0.3 e at most, in perchlorates, where our DFT code's match a calculation with all the electrons."}, "notes": ["Sites are numbered by element in the order of the structure's list, and are given only where an element's atoms differ by 0.05 e or more.", "A Bader charge is not an oxidation state: in a salt it's usually smaller, and in an alloy it also counts how the atoms share the space.", "Our own script averages the atoms' charges, and gives any maximum of the density on a bond between two like atoms of a non-metal or metalloid to those atoms.", "The remaining notes are on the crystal's structure and ground state.", "In a crystal of molecules, the gap in r²SCAN+rVV10 was typically 35 to 45% narrower than by G₀W₀ in our tests."], "structure": {"cell": {"a": 8.684, "b": 9.541, "c": 9.219, "beta": 106.22}, "sites": [["C", "2a", 0, 0.0102, 0], ["C", "2a", 0.0128, 0.3729, 0.4208], ["C", "2a", 0.0572, 0.2947, 0.3118], ["C", "2a", 0.1066, 0.1159, 0.0482], ["C", "2a", 0.1136, 0.3815, 0.5671], ["C", "2a", 0.2032, 0.2228, 0.3487], ["C", "2a", 0.2586, 0.3096, 0.6051], ["C", "2a", 0.3024, 0.2294, 0.4971], ["C", "2a", 0.4102, 0.2325, 0.1572], ["C", "2a", 0.4574, 0.1955, 0.0289], ["C", "2a", 0.4767, 0.3518, 0.2387], ["C", "2a", 0.5683, 0.2763, 0.983], ["C", "2a", 0.5876, 0.4324, 0.192], ["C", "2a", 0.6343, 0.395, 0.0649], ["C", "2a", 0.7526, 0.0578, 0.3005], ["C", "2a", 0.8877, 0.1694, 0.8104], ["H", "2a", 0.0014, 0.0917, 0.5519], ["H", "2a", 0.0787, 0.4432, 0.6515], ["H", "2a", 0.337, 0.3146, 0.7193], ["H", "2a", 0.4153, 0.1724, 0.5287], ["H", "2a", 0.4064, 0.1034, 0.9635], ["H", "2a", 0.4412, 0.3835, 0.3376], ["H", "2a", 0.6028, 0.2468, 0.8826], ["H", "2a", 0.636, 0.4731, 0.7531], ["H", "2a", 0.6369, 0.0111, 0.2966], ["H", "2a", 0.7207, 0.4595, 0.0302], ["H", "2a", 0.7552, 0.079, 0.1851], ["H", "2a", 0.7699, 0.1537, 0.3666], ["H", "2a", 0.8985, 0.4271, 0.3906], ["H", "2a", 0.9768, 0.2894, 0.1984], ["P", "2a", 0.2728, 0.1141, 0.2166], ["N", "2a", 0.8802, 0.0397, 0.8711], ["S", "2a", 0.054, 0.2561, 0.9224], ["S", "2a", 0.7586, 0.2335, 0.6557]], "relaxed_in": "r²SCAN+rVV10", "starting_structure": "a measured one from the Crystallography Open Database"}, "values": {"mean_charges_e": {"C": -0.11, "H": 0.07, "P": 1.74, "N": -1.31, "S": 0.17}, "charges_of_unlike_sites_e": {"C1": 0.42, "C2": -0.04, "C3": -0.04, "C4": -0.73, "C5": -0.04, "C6": -0.63, "C7": -0.03, "C8": -0.05, "C9": -0.62, "C10": -0.05, "C11": -0.03, "C12": -0.06, "C13": -0.04, "C14": -0.05, "C15": 0.32, "C16": -0.02, "H1": 0.15, "H2": 0.06, "H3": 0.06, "H4": 0.06, "H5": 0.06, "H6": 0.07, "H7": 0.06, "H8": 0.06, "H9": 0.06, "H10": 0.05, "H11": 0.06, "H12": 0.08, "H13": 0.05, "H14": 0.05, "S1": 0.29, "S2": 0.04}, "mean_basin_volumes_Å3": {"C": 11.3, "H": 6.7, "P": 18.9, "N": 11.6, "S": 28.8}}, "ground_state": {"method": "r²SCAN+rVV10", "program": "our DFT code", "energy_above_hull_meV_per_atom": 213, "magnetic_order": "none"}, "run_times": {"this_property": ["Our DFT code, r²SCAN+rVV10 single point with Bader charges (68 atoms, 60 k-points): 35 s on 16 vCPUs (AMD EPYC)."]}}